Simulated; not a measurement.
{"formula": "Hf2WRu5B2", "space_group": "P4/mbm", "property": "relaxed structure and formation energy", "method": {"name": "r²SCAN", "program": "dft", "known_error": "On alloys and other crystals with few anions or none in our tests, it missed measured formation enthalpies by 0.05 eV per atom and volumes by 1.5% on average. Its competing phases and elements may have used any of our builds. Put on one zero, their energies agreed within 0.13 meV per atom in nine of ten, but about one magnetic run in fifty ended in another state."}, "notes": ["A learned potential took the relaxation's first steps, and DFT finished it. No distortion of lower symmetry was looked for, except any that an order of spins or orbitals brings, so the crystal may be unstable against one.", "The values with spin–orbit coupling rest on a further run, with no atom moved. All the others leave it out.", "The hull is built from a list of measured and predicted phases of these elements, in the same method. Most of those were relaxed by a learned potential and then loosely by DFT, which in a few left the potential's cell as it was.", "In our tests the cohesive energies of 22 transition metals missed by 0.4 eV per atom on average, and a compound carries its elements' errors in proportion.", "The states at the Fermi level are averaged over about 0.1 eV.", "A label such as Ru1 counts that element's sites, in the structure's order.", "Our list of phases has no other structure of this formula, so none was compared."], "values": {"formation_energy_eV_per_atom": -0.649, "energy_above_hull_meV_per_atom": 0, "cohesive_energy_eV_per_atom": 7.1, "band_gap_eV": 0.0, "states_at_fermi_level_per_eV_per_atom": 0.18, "unenhanced_sommerfeld_coefficient_mJ_per_K2_per_mol_of_atoms": 0.41, "density_g_per_cm3": 13.14, "volume_Å3_per_atom": 13.49, "magnetic_order": "none", "formation_energy_with_spin_orbit_eV_per_atom": -0.649, "band_gap_with_spin_orbit_eV": 0.0, "states_at_fermi_level_with_spin_orbit_per_eV_per_atom": 0.17, "dimensions_of_bonding": 3, "is_polar": false, "nearest_neighbours_Å": {"Ru–B": 2.22, "W–Ru": 2.63, "Hf–B": 2.7}, "neighbours": {"Hf": "3 B (1 at 2.70 and 2 at 2.84 Å), 10 Ru (2 at 2.79, 4 at 2.85 and 4 at 2.96 Å), 2 Hf at 3.06 Å and 2 W at 3.46 Å", "W": "8 Ru at 2.63 Å, 2 W at 3.06 Å and 4 Hf at 3.46 Å", "Ru1": "4 B at 2.22 Å, 6 Ru (4 at 2.75 and 2 at 3.06 Å) and 4 Hf at 2.79 Å", "Ru2": "2 B at 2.22 Å (87° apart), 2 W at 2.63 Å, 6 Ru at 2.75 to 3.06 Å and 4 Hf (2 at 2.85 and 2 at 2.96 Å)", "B": "6 Ru at 2.22 Å and 3 Hf (1 at 2.70 and 2 at 2.84 Å)"}, "lowest_mixture_of_other_formulas": [{"formula": "Hf3Ru5B2", "space_group": "P4/mbm", "share_of_atoms": 0.667, "formation_energy_eV_per_atom": -0.73, "structure_is_by_analogy": true}, {"formula": "WRu3", "space_group": "P6_3/mmc", "share_of_atoms": 0.133, "formation_energy_eV_per_atom": -0.051, "structure_is_from": "the Materials Project"}, {"formula": "W2RuB2", "space_group": "Pnnm", "share_of_atoms": 0.111, "formation_energy_eV_per_atom": -0.321, "structure_is_by_analogy": true}, {"formula": "WRu2B", "space_group": "C2/m", "share_of_atoms": 0.089, "formation_energy_eV_per_atom": -0.222, "structure_is_from": "our own calculations"}], "energy_above_that_mixture_meV_per_atom": -100}, "structure": {"cell": {"a": 9.393, "c": 3.058}, "sites": [["Hf", "4g", 0.176, 0.676, 0], ["W", "2a", 0, 0, 0], ["Ru", "2c", 0, 0.5, 0.5], ["Ru", "8j", 0.0708, 0.216, 0.5], ["B", "4g", 0.3792, 0.8792, 0]], "relaxed_in": "r²SCAN", "before_relaxation": {"source": "a calculated one from the Alexandria database", "space_group": "P4/mbm", "cell": {"a": 9.46, "c": 3.071}, "sites": [["Hf", "4g", 0.1758, 0.6758, 0], ["W", "2a", 0, 0, 0], ["Ru", "2c", 0, 0.5, 0.5], ["Ru", "8j", 0.071, 0.2165, 0.5], ["B", "4g", 0.3791, 0.8791, 0]]}}, "notes_on_the_results": {"notes": ["The formation energy is relative to hcp Hf, bcc W, hcp Ru and α-rhombohedral B.", "The relaxed crystal is itself among the listed phases, one from Alexandria.", "No lower state came from starting with parallel or opposed spins.", "Its electrons could fill whole bands, but these overlap the next by at least 0.81 eV."]}, "run_times": {"relaxation_and_ground_state": ["The learned potential PET-MAD, first guess at the structure, which DFT may not use (20 atoms): 13 s on 4 vCPUs (AMD EPYC).", "r²SCAN single point, 6 runs (20 atoms): from 14 s (144 k-points, light settings) to 31 s (112 k-points, spin-polarised, light settings) on 4 vCPUs, summing to 2.3 min.", "r²SCAN single point, 5 runs: from 7 s (20 atoms, 324 k-points) to 36 s (40 atoms, 56 k-points, spin-polarised, light settings) on 16 vCPUs, summing to 87 s.", "r²SCAN relaxation (20 atoms, 144 k-points, 6 steps): 13 s on 16 vCPUs (Intel Xeon).", "r²SCAN single point with band energies (20 atoms, 162 k-points, bands at 114 k-points): 15 s on 16 vCPUs (Intel Xeon).", "r²SCAN single point with density of states (20 atoms, 90 k-points, 720-point k-mesh for the density of states): 13 s on 16 vCPUs (Intel Xeon).", "r²SCAN+SOC single point with density of states (20 atoms, 90 k-points, 720-point k-mesh for the density of states): 87 s on 16 vCPUs (Intel Xeon).", "Together these used 67 vCPU-minutes."]}}